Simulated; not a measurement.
{"formula": "BaAg9Zn3", "space_group": "C2/m", "property": "Bader charges", "method": {"name": "r²SCAN, with Bader's analysis of the density", "program": "our DFT code", "known_error": "In our tests on over 100 crystals, our DFT code's and VASP's mean charges of an element differed by 0.01 e in the median, and by about 0.3 e at most, in perchlorates, where our DFT code's match a calculation with all the electrons."}, "notes": ["Sites are numbered by element in the order of the structure's list, and are given only where an element's atoms differ by 0.05 e or more.", "A Bader charge is not an oxidation state: in a salt it's usually smaller, and in an alloy it also counts how the atoms share the space.", "Our own script averages the atoms' charges, and gives any maximum of the density on a bond between two like atoms of a non-metal or metalloid to those atoms.", "Electrons between the atoms, as in an electride, count as an atom's unless the density has a maximum there."], "structure": {"cell": {"a": 5.325, "b": 13.881, "c": 6.986, "beta": 108.92}, "sites": [["Ba", "2a", 0, 0, 0], ["Ag", "2c", 0, 0, 0.5], ["Ag", "8j", 0.0951, 0.383, 0.2287], ["Ag", "8j", 0.1484, 0.1801, 0.3479], ["Zn", "2d", 0, 0.5, 0.5], ["Zn", "4e", 0.25, 0.25, 0]], "relaxed_in": "r²SCAN", "starting_structure": "a calculated one from the Alexandria database"}, "values": {"mean_charges_e": {"Ba": 1.28, "Ag": -0.2, "Zn": 0.17}, "charges_of_unlike_sites_e": {"Ag1": -0.22, "Ag2": -0.26, "Ag3": -0.13}, "mean_basin_volumes_Å3": {"Ba": 24.7, "Ag": 19.5, "Zn": 14.6}}, "ground_state": {"method": "r²SCAN", "program": "our DFT code", "energy_above_hull_meV_per_atom": 17, "magnetic_order": "none"}, "run_times": {"this_property": ["Our DFT code, r²SCAN single point with Bader charges (13 atoms, 420 k-points): 31 s on 16 vCPUs (AMD EPYC)."]}}